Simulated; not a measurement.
{"formula": "Zr6O11", "space_group": "Pmm2", "property": "surface energy and band edges", "of": {"face": "(1 0 0)", "terminations": ["Zr3O6, with Zr3O5 at 1.79 Å beneath it as cut", "Zr3O5, with Zr3O6 at 1.79 Å beneath it as cut"]}, "method": {"name": "r²SCAN on a slab, with HSE06 for the band edges that are marked so", "program": "dft", "known_error": "In our tests on ten faces, ionisation energies were on average 0.4 eV off in HSE06 and 0.8 in r²SCAN, and up to 1.1 and 1.7 too low (MgO), and seven faces' affinities 0.3 and 0.4 eV off on average, and up to 0.9 and 1.2; the surface energy is untested."}, "notes": ["The band edges given are the crystal's own.", "The surface stress is rough: in our test on one face of a metal, it went from 0.8 to 1.9 N/m with the mesh and the thickness.", "The cut breaks 19.6 Zr–O (2.06 to 2.43 Å) bonds per nm², for the two new faces together.", "The slab's two sides differ, so its energy and stress are their means, and any pair of numbers is in the order of the terminations.", "The slab is bare and stoichiometric. A learned potential (PET-OMat) chose its cut and starting positions, from which r²SCAN relaxed it, with its middle held. A reconstruction may have been missed."], "caution": "Some of these results are doubtful; see the notes after them.", "values": {"mean_surface_energy_J_per_m2": 1.48, "ionisation_energy_eV": [3.02, 3.25], "electron_affinity_eV": [2.34, 2.57], "ionisation_energy_hse06_eV": [3.11, 3.5], "electron_affinity_hse06_eV": [1.95, 2.34], "work_function_eV": [2.49, 2.73], "mean_tensile_surface_stress_averaged_over_directions_N_per_m": 2.2, "outer_atoms_move_out_from_slab_middle_A": [{"Zr": {"least": -0.41, "greatest": -0.19}, "O": {"least": -0.19, "greatest": 0.12}}, {"Zr": {"least": -0.24, "greatest": -0.12}, "O": {"least": -0.01, "greatest": 0.11}}]}, "structure": {"cell": {"a": 3.587, "b": 3.604, "c": 15.612}, "sites": [["Zr", "1a", 0, 0, 0], ["Zr", "1a", 0, 0, 0.3313], ["Zr", "1a", 0, 0, 0.6645], ["Zr", "1d", 0.5, 0.5, 0.1665], ["Zr", "1d", 0.5, 0.5, 0.4969], ["Zr", "1d", 0.5, 0.5, 0.8319], ["O", "1b", 0, 0.5, 0.0655], ["O", "1b", 0, 0.5, 0.2337], ["O", "1b", 0, 0.5, 0.3972], ["O", "1b", 0, 0.5, 0.5641], ["O", "1b", 0, 0.5, 0.7311], ["O", "1b", 0, 0.5, 0.8984], ["O", "1c", 0.5, 0, 0.1046], ["O", "1c", 0.5, 0, 0.4311], ["O", "1c", 0.5, 0, 0.5989], ["O", "1c", 0.5, 0, 0.7669], ["O", "1c", 0.5, 0, 0.9351]], "relaxed_in": "r²SCAN", "starting_structure": "a calculated one from the Alexandria database", "slab": {"atoms": 85, "thickness_A": 17.9, "surface_cell": {"a": 3.6, "b": 15.61, "gamma": 90.0}}}, "ground_state": {"method": "r²SCAN", "program": "dft", "energy_above_hull_meV_per_atom": 82, "magnetic_order": "none"}, "notes_on_the_results": {"notes": ["The slab has next to no gap, because its faces have states of their own or charge passes between them. Moments or a larger reconstruction could open a gap and lower the energy.", "HSE06 was run on a mesh that is coarse for a slab with no gap, so its band edges are less sure.", "The surface stress isn't converged with thickness: a thinner slab gives 3.1 N/m.", "The final run, on a finer mesh than the relaxation's, leaves forces of up to 0.08 eV/Å, so the moves are rough.", "Another cut of this face gives 1.35 J/m², as the mean of its two sides.", "The remaining notes are on the crystal's structure and ground state.", "Learned potentials relaxed some other structures of this formula and put them higher, and DFT didn't calculate them, so one may still be lower.", "At its size, the gap in r²SCAN is typically 20 to 40% too narrow, by our tests, and can be under half the real one."]}, "run_times": {"this_property": ["The learned potential PET-OMat, first guess at the structure, which DFT may not use (17 atoms): 10 s on 4 vCPUs (AMD EPYC).", "The learned potential PET-OMat, screening and relaxations of candidate slabs, 5 runs (at most 128 atoms): from 70 s (1 face) to 5.3 min (13 faces) on 16 vCPUs, summing to 13 min.", "r²SCAN single point, 23 runs: from 14 s (51 atoms, 10 k-points, cell with vacuum) to 13 min (170 atoms, 32 k-points, cell with vacuum) on 16 vCPUs (AMD EPYC), summing to 35 min.", "r²SCAN single point, 4 runs: from 25 s to 31 s (both of those: 17 atoms, 160 k-points) on 4 vCPUs (AMD EPYC), summing to 1.9 min.", "r²SCAN single point, 2 runs: 20 s (17 atoms, 192 k-points) and 70 s (34 atoms, 80 k-points) on 4 vCPUs (AMD EPYC).", "r²SCAN relaxation in a fixed cell, 8 runs (14 k-points, cell with vacuum): from 29 s (51 atoms, 7 steps) to 4.0 min (85 atoms, 10 steps) on 16 vCPUs (AMD EPYC), summing to 16 min.", "r²SCAN single point with band energies, 4 runs (85 atoms, 16 k-points, cell with vacuum): from 1.8 min to 2.1 min (both of those: bands at 21 k-points) on 16 vCPUs (AMD EPYC), summing to 8.0 min.", "r²SCAN single point with band energies (17 atoms, 98 k-points, bands at 1 k-point): 15 s on 4 vCPUs (AMD EPYC).", "HSE06 single point with band energies (17 atoms, 98 k-points, bands at 6 k-points): 49 s on 16 vCPUs (AMD EPYC).", "HSE06 single point, 4 runs (51 atoms, cell with vacuum): from 62 s (5 k-points) to 3.2 min (10 k-points) on 16 vCPUs, summing to 8.0 min.", "Together these used 22 vCPU-hours.", "These runs were for 6 cuts of its faces together."]}}